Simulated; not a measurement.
{"formula": "CeNiC2", "space_group": "Amm2", "property": "the elastic constants, and the bulk, shear and Young's moduli, in a hybrid", "method": {"name": "small strains in a hybrid, starting from the crystal as relaxed in B3LYP", "program": "dft", "run_in": "B3LYP", "as_run": ["There are no reliable elastic constants in B3LYP. The change in r²SCAN's energies between the two k-meshes doesn't fit a stress that is linear in the strain, so it can't correct for the coarse k-mesh."], "in_general": "The crystal is strained slightly along each independent direction, in the hybrid that relaxed it and its own magnetic order. Each cell's atoms are relaxed on a coarse k-mesh, and r²SCAN's change of stress on a fine one corrects for that, except in a magnetic or correlated insulator, or where a strain nearly closes r²SCAN's gap. The moduli are Hill's means at 0 K. The DFT code relaxes the crystal and each strained cell's atoms, and gives the stresses. Our own scripts combine them and fit the constants."}, "caution": "Some of these results are doubtful; see the notes after them.", "structure": {"cell": {"a": 3.95, "b": 4.568, "c": 6.212}, "sites": [["Ce", "2a", 0, 0, 0], ["Ni", "2b", 0.5, 0, 0.3892], ["C", "4e", 0.5, 0.1465, 0.6974]], "relaxed_in": "B3LYP", "starting_structure": "a calculated one from the Materials Project"}, "values": {"bulk_modulus_in_GPa": null, "shear_modulus_in_GPa": null, "Young's_modulus_in_GPa": null}, "notes_on_the_results": {"notes": ["There are no reliable elastic constants in B3LYP. The change in r²SCAN's energies between the two k-meshes doesn't fit a stress that is linear in the strain, so it can't correct for the coarse k-mesh.", "A linear fit to the stresses all the same gives, in GPa, C₁₁ = 157, C₁₂ = 47.7, C₁₃ = 69.2, C₂₂ = 270, C₂₃ = 103, C₃₃ = 245, C₄₄ = 110, C₅₅ = 75.4, C₆₆ = 66.9 (atoms relaxed under strains of about 2%, x along a and y in the plane of a and b, averaged over magnetic domains). Hill's mean of those gives a bulk modulus of 118 GPa and a shear modulus of 78.4 GPa. These numbers may be far off, and don't count as results."]}, "run_times": {"this_calculation": ["r²SCAN relaxation in a fixed cell for the elastic constants, 9 runs (4 atoms, 19×19×19 k-mesh, spin-polarised): from 7.6 min (6 steps) to 1.9 h (5 steps) on 16 vCPUs, summing to 6.9 h.", "r²SCAN relaxation in a fixed cell for the elastic constants, with its SCF unconverged, 7 runs (4 atoms, 19×19×19 k-mesh, spin-polarised): 11 to 54 min each on 16 vCPUs, summing to 3.1 h.", "B3LYP relaxation in a fixed cell for the elastic constants, 9 runs (4 atoms, 500 k-points, spin-polarised): from 12 min (5 steps) to 1.7 h (6 steps) on 16 vCPUs, summing to 5.4 h.", "r²SCAN single point for the elastic constants, 17 runs (4 atoms, spin-polarised): from 2.2 min to 9.4 min (both of those: 500 k-points) on 4 vCPUs, summing to 82 min.", "r²SCAN single point for the elastic constants, 9 runs (4 atoms, 19×19×19 k-mesh, spin-polarised): 2.2 to 46 min each on 16 vCPUs, summing to 2.0 h.", "r²SCAN single point for the elastic constants, with its SCF unconverged, 3 runs (4 atoms, 19×19×19 k-mesh, spin-polarised): 11 to 17 min each on 16 vCPUs, summing to 41 min.", "r²SCAN single point for the elastic constants, with its SCF unconverged (4 atoms, 600 k-points, spin-polarised): 8.9 min on 4 vCPUs (Intel Xeon).", "B3LYP single point for the elastic constants, 8 runs (4 atoms, 600 k-points, spin-polarised): 7.8 to 27 min each on 16 vCPUs, summing to 2.2 h.", "Together these used 330 vCPU-hours."]}}